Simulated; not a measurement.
{"formula": "In2MoTeO8", "space_group": "Cmmm", "property": "optical response and colour of a metal", "method": {"name": "r²SCAN", "program": "dft", "known_error": "In our tests on 21 metals, its reflectance near 633 nm missed the measured one by 4 percentage points in the median, but by 19 to 28 in copper, TiN and AuAl₂, and in an earlier test by 38 in VN."}, "notes": ["The spectrum is that of independent particles, without local fields or spin–orbit coupling. The free electrons' damping isn't calculated, but taken as 0.1 eV. The transitions between bands are smeared by 0.1 eV, and their lifetimes, which would smooth peaks and dips, are left out.", "A reflectance is a flat surface's at normal incidence, and the colour is that of its mirror reflection in daylight. They and ε are means over polarisations. The film is free-standing and has that mean ε, and the sunlight is AM1.5G. The sphere is far smaller than the wavelength, and a value for a range is a mean over photon energy. The dip is the lowest clear local minimum from 390 to 750 nm, and its place is only rough.", "Correlation, which makes the electrons of a narrow d band heavier, is left out, so the real plasma energies are probably lower."], "caution": "Some of these results are doubtful; see the notes after them.", "values": {"unscreened_plasma_energy_of_free_electrons_eV": null, "polarisation_of_plasmon_and_onset": "none, as they are those of the mean ε", "lowest_plasmon_eV": null, "interband_onset_eV": null, "reflectance_percent": {"450 nm": 14, "550 nm": 21, "633 nm": 31, "650 nm": 32}, "permittivity_at_633_nm": {"ε1": 3.1, "ε2": 0.99}, "dip_in_reflectance": {"wavelength_nm": 500, "reflectance_percent": 12}, "interband_ε2": {"0.5 eV": 24, "0.75 eV": 7.8, "1 eV": 7.3, "1.25 eV": 4.5, "1.5 eV": 2.1, "2 eV": 0.97, "3 eV": 0.32, "5 eV": 2.8}, "colour_CIELAB": {"L*": 54, "a*": 14, "b*": 17, "C*": 22}, "sunlight_absorbed_by_an_opaque_piece_percent": 71, "daylight_through_a_10_nm_film_percent": 89, "width_of_hyperbolic_range_eV": 0.9, "absorption_of_a_small_sphere_in_water_um2_per_um3": {"400 to 700 nm": 9.9, "700 to 1350 nm": 6.1}, "mean_interband_ε2_from_800_to_2500_nm": 7.3}, "structure": {"cell": {"a": 6.697, "b": 6.885, "c": 6.438}, "sites": [["In", "4k", 0, 0, 0.247], ["Mo", "2b", 0.5, 0, 0], ["Te", "2c", 0.5, 0, 0.5], ["O", "4g", 0.2154, 0, 0], ["O", "4h", 0.203, 0, 0.5], ["O", "8n", 0, 0.3183, 0.243]], "relaxed_in": "r²SCAN", "starting_structure": "a calculated one from the Alexandria database"}, "ground_state": {"method": "r²SCAN", "program": "dft", "energy_above_hull_meV_per_atom": 91, "magnetic_order": "none"}, "notes_on_the_results": {"notes": ["In this method it is a semimetal, whose few free carriers depend on how the Fermi level is smeared. Their plasma energy comes out about 1.0 eV (0.3 along a, 0.2 along b and 1.7 along c), which is too rough to count as a value, and the plasmon gets none either.", "Up to 8 eV, the mean ε₂ of the transitions between bands has a local peak of 7.7 at 4.4 eV. It is already over 1 at 0.3 eV, the lowest energy that is looked at, so no onset is given. But it falls under 1 higher up. Counting only energies below 5 eV, it stays there longest from 1.94 eV, and that stretch ends at 3.37 eV.", "At 633 nm, by axis, ε is 6.5 + 1.0i along a, 5.2 + 0.25i along b and −2.5 + 1.7i along c. Depending on the polarisation, it reflects 19% along a, 15% along b and 60% along c, a contrast of 44 points by the unrounded values.", "Between 0.5 and 5 eV, a small sphere of it in water absorbs with its most prominent peak at 1.90 eV, where its cross-section for each volume is 34 μm² per μm³ and ε is −3.0 + 1.9i for the polarisation that absorbs most. The sphere's plasmon needs ε₁ near −3.5 and a small ε₂.", "From 1.22 eV to 2.12 eV the crystal is hyperbolic: ε₁ is negative for one polarisation and positive for another, and in both larger in size than ε₂. The loss matters least at 1.64 eV, where ε is 6.2 + 1.1i along a, 5.0 + 0.14i along b and −6.2 + 3.4i along c. Its lower end is set by the negative ε₁, and just beyond it ε is −14 + 14i along c. Its upper end is set by the negative ε₁, and just beyond it ε is −1.2 + 1.2i along c.", "The remaining notes are on the crystal's structure and ground state.", "The ground state's bands, in r²SCAN, touch or overlap only slightly, and that functional can close a real gap."]}, "run_times": {"this_property": ["r²SCAN single point with independent-particle optics (12 atoms, 392 k-points, 196-point k-mesh for the optics, 106 bands, k·p interpolation between the k-points): 91 s on 4 vCPUs (AMD EPYC)."]}}